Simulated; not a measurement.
{"formula": "Sr2InIrO6", "space_group": "C2/m", "property": "relaxed structure and formation energy", "method": {"name": "r²SCAN", "program": "our DFT code", "known_error": "On oxides and halides in our tests, it missed measured formation enthalpies by 0.07 eV per atom and volumes by 1% on average. Its competing phases and elements may have used one too. Put on one zero, their energies agreed within 0.13 meV per atom in nine of ten, but about one magnetic run in fifty ended in another state."}, "notes": ["A learned potential took the relaxation's first steps, and DFT finished it. No distortion of lower symmetry was looked for, except any that an order of spins or orbitals brings, so the crystal may be unstable against one.", "The values with spin–orbit coupling rest on a further run, with no atom moved and the spins started along c. All the others leave it out. In our tests on six compounds, our DFT code and VASP differed by 0.01 eV per atom on average in the coupling's effect on the formation energy.", "The hull is built from a list of measured and predicted phases of these elements, in the same method. Most of those were relaxed by a learned potential and then loosely by DFT, which in a few left the potential's cell as it was.", "In our tests the cohesive energies of 22 transition metals missed by 0.4 eV per atom on average, and a compound carries its elements' errors in proportion.", "A label such as O1 counts that element's sites, in the structure's order.", "Our list of phases has no other structure of this formula, so none was compared.", "Its gap is called direct or indirect in the zone of the magnetic cell, which is 4 times as large as the crystal's primitive cell and folds its bands.", "The magnetic orders were compared without spin–orbit coupling, which is strong on Ir, and can change which is lowest.", "r²SCAN can choose the wrong magnetic order, or give one to a crystal that really has none."], "caution": "Some of these results are doubtful; see the notes after them.", "structure": {"cell": {"a": 9.835, "b": 5.653, "c": 5.772, "beta": 125.06}, "sites": [["Sr", "4i", 0.2481, 0, 0.7414], ["In", "2a", 0, 0, 0], ["Ir", "2d", 0, 0.5, 0.5], ["O", "4i", 0.2595, 0, 0.1804], ["O", "8j", 0.044, 0.2583, 0.3083]], "relaxed_in": "r²SCAN", "before_relaxation": {"source": "a calculated one, made by putting other elements into a structure from the Materials Project or the Crystallography Open Database and relaxing it with the learned potential PET-OMat", "space_group": "C2/m", "cell": {"a": 9.924, "b": 5.731, "c": 5.829, "beta": 125.26}, "sites": [["Sr", "4i", 0.2478, 0, 0.7378], ["In", "2a", 0, 0, 0], ["Ir", "2d", 0, 0.5, 0.5], ["O", "4i", 0.2617, 0, 0.1782], ["O", "8j", 0.0471, 0.2579, 0.3101]]}}, "values": {"formation_energy_eV_per_atom": -2.07, "energy_above_hull_meV_per_atom": 11, "cohesive_energy_eV_per_atom": 5.09, "band_gap_eV": 0.18, "gap_is_direct": false, "least_direct_gap_eV": 0.22, "density_g_per_cm3": 7.31, "volume_Å3_per_atom": 13.13, "magnetic_order": "antiferromagnetic", "kind_of_order_is_decided_in_this_method": true, "net_moment_μB_per_formula_unit": 0.0, "formation_energy_with_spin_orbit_eV_per_atom": -2.085, "band_gap_with_spin_orbit_eV": 0.2, "dimensions_of_bonding": 3, "is_polar": false, "nearest_neighbours_Å": {"Ir–O": 1.96, "In–O": 2.13, "Sr–O": 2.47}, "neighbours": {"Sr": "11 O at 2.47 to 3.18 Å [1 more O at 3.30 Å]", "In": "6 O (2 at 2.13 and 4 at 2.15 Å) [InO₆ octahedron, angles 86 to 94°]", "Ir": "6 O (4 at 1.96 and 2 at 2.00 Å) [IrO₆ octahedron]", "O1": "1 Ir at 2.00 Å, 1 In at 2.13 Å (Ir–O–In 154°) and 3 Sr (1 at 2.47 and 2 at 2.87 Å)", "O2": "1 Ir at 1.96 Å, 1 In at 2.15 Å (Ir–O–In 160°) and 4 Sr (2 at 2.58 to 2.61 and 2 at 3.09 to 3.18 Å)"}, "shortest_distances_of_other_pairs_Å": {"Sr–Ir": 3.46, "Sr–In": 3.48, "Sr–Sr": 3.98}, "lowest_mixture_of_other_formulas": [{"formula": "SrIn2O4", "space_group": "Pnma", "share_of_atoms": 0.35, "formation_energy_eV_per_atom": -2.242, "structure_is_from": "the Materials Project"}, {"formula": "Sr2Ir2O7", "space_group": "Imma", "share_of_atoms": 0.275, "formation_energy_eV_per_atom": -1.775, "structure_is_by_analogy": true}, {"formula": "Sr5Ir3O12", "space_group": "P-62m", "share_of_atoms": 0.25, "formation_energy_eV_per_atom": -2.079, "structure_is_by_analogy": true}, {"formula": "Sr3IrO6", "space_group": "P1", "share_of_atoms": 0.125, "formation_energy_eV_per_atom": -2.306, "structure_is_by_analogy": true}], "energy_above_that_mixture_meV_per_atom": 11}, "notes_on_the_results": {"notes": ["Through its 11 O, Sr shares faces with 4 Sr, 3 In and 3 Ir, edges with 2 Sr, 1 In and 1 Ir, and corners with 10 Sr. Through its 6 O, In shares faces with 6 Sr, edges with 2 Sr, and corners with 6 Ir. Through its 6 O, Ir shares faces with 6 Sr, edges with 2 Sr, and corners with 6 In.", "The formation energy is relative to fcc Sr (ferromagnetic in r²SCAN, unlike the real metal; the moments lower that metal by about 8 meV per Sr atom), tetragonal In, fcc Ir and O₂ molecules.", "In its magnetic order, a distortion strains the crystal by up to 0.6% and shifts atoms by up to 0.04 Å, which is averaged out in the structure that is given. Before that averaging, Ir has 6 O (2 at 1.92, 2 at 1.99 and 2 at 2.00 Å).", "Spin–orbit coupling changes the gap by at most a third, and on average narrows the direct gaps by under a third of the least one, so the bands are taken not to be inverted by it. Its band edges weren't searched for again with spin–orbit coupling, so its gap with that may be too wide.", "Without a U, the gap in r²SCAN of a compound with moments on an open d shell can be several times too narrow.", "By the formula's charges, its Ir has four 5d electrons, and in an octahedron spin–orbit coupling usually leaves such an ion with no moment (J = 0). So the real crystal may well have no moments on Ir, and no order of them. In our tests K₂OsBr₆ and Ba₂YIrO₆ kept their moments even with the coupling, though both are really non-magnetic (Warzanowski et al., doi:10.1103/PhysRevB.108.125120, 2023; and Hammerath et al., arXiv:1707.06027, 2017)."]}, "run_times": {"relaxation_and_ground_state": ["Our DFT code, r²SCAN single point, 9 runs (10 atoms): from 8 s (5×5×5 k-mesh, light settings) to 18 s (144 k-points, spin-polarised, light settings) on 4 vCPUs (AMD EPYC), summing to 2.0 min.", "Our DFT code, r²SCAN single point, 12 runs (spin-polarised): from 8 s (20 atoms, 72 k-points, light settings) to 88 s (40 atoms, 192 k-points) on 16 vCPUs (AMD EPYC), summing to 5.6 min.", "Our DFT code, r²SCAN relaxation, 5 runs (spin-polarised): from 15 s (10 atoms, 300 k-points, 5 steps) to 5.4 min (40 atoms, 84 k-points, 11 steps) on 16 vCPUs (AMD EPYC), summing to 10 min.", "Our DFT code, r²SCAN single point with band energies, 4 runs (40 atoms, spin-polarised): from 24 s (24 k-points, bands at 14 k-points) to 2.9 min (96 k-points, bands at 169 k-points) on 16 vCPUs (AMD EPYC), summing to 6.0 min.", "Our DFT code, r²SCAN+SOC single point with band energies (40 atoms, 24 k-points, bands at 14 k-points): 11 min on 16 vCPUs (AMD EPYC).", "Together these used 8.9 vCPU-hours."]}}